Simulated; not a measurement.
{"formula": "Cu3CdTi4O12", "space_group": "Im-3", "property": "magnetocrystalline anisotropy and orbital moments", "method": {"name": "r²SCAN with spin–orbit coupling, by second variation with a local stand-in for r²SCAN's exchange–correlation kernel in the spins' response", "program": "dft", "known_error": "Our tests hardly cover such a crystal, and so don't give its error."}, "notes": ["In the calculated order, spins are opposed in all of the Cu–Cu pairs at 3.70 Å and in none at 5.23 Å. The real crystal's pattern can be another.", "The crystal and its order are cubic, so to second order in the coupling no direction is favoured. The fourth-order constant that is left isn't calculated.", "Orbital moments are means over a site's atoms, within atomic spheres, in second variation, and positive where parallel to the atom's spin.", "The finest k-mesh has 27 points, with 218 empty bands and a smearing of 0.05 eV.", "The remaining notes are on the crystal's structure and ground state.", "In our tests on ten oxides and oxychlorides of divalent Cu, the gap in r²SCAN with a U missed measured ones by 0.4 eV on average, and was from 1.0 too narrow to 0.4 too wide.", "r²SCAN+U can choose the wrong magnetic order, or give one to a crystal that really has none."], "caution": "Some of these results are doubtful; see the notes after them.", "values": {"anisotropy_constant_MJ_per_m3": null, "orbital_moments_μB": {"spins along a": {"Cu": 0.043}}}, "structure": {"cell": {"a": 7.397}, "sites": [["Cu", "6b", 0, 0.5, 0.5], ["Cd", "2a", 0, 0, 0], ["Ti", "8c", 0.25, 0.25, 0.25], ["O", "24g", 0, 0.179, 0.3042]], "relaxed_in": "r²SCAN+U (U = 3 eV on Cu and 1.4 eV on Ti)", "starting_structure": "a measured one from the Crystallography Open Database"}, "ground_state": {"method": "r²SCAN+U", "program": "dft", "energy_above_hull_meV_per_atom": 25, "magnetic_order": "antiferromagnetic"}, "notes_on_the_results": {"notes": ["These values may be far off, even in sign, since it is an insulator whose Cu has 5 of one spin's d orbitals, and 4 of the other's, over 80% full.", "Spin–orbit coupling is added to the collinear state by second variation. In r²SCAN the spin moments within atomic spheres are Cu ±0.64, O ±0.07 μB. This calculation leaves out the U, so its moments and gap differ from the ground state's. Without spin–orbit coupling, and on a rough k-mesh, the gap is about 1.4 eV."]}, "run_times": {"this_property": ["r²SCAN single point with force-theorem magnetic anisotropy (40 atoms, 3×3×3 k-mesh, spin-polarised): 29 s on 16 vCPUs (AMD EPYC)."]}}